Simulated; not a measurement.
{"fragment": "AlBr2", "formula": "AlBr2", "face": "D0₂₃-ZrAl₃(110)", "about": "Part of a network of reactions for the thermal atomic layer deposition of ZrAl3 on itself. The slab was cut from the crystal at rev-vdW-DF2's lattice (a = 4.007, c = 17.296 Å), and is 8.6 Å thick, with its lowest 57% of atoms held and Al outermost. In rev-vdW-DF2 it had the lowest surface energy of 26 endings of 5 low-index faces that aren't polar, each in its smallest cell, at chemical potentials midway between those of the film's equilibria with its two neighbouring solids. In rev-vdW-DF2's tests of this slab with Cl, CO and an adatom, a finer k-mesh than the energies' moved an energy of adsorption by up to 0.03 eV (1.9%), a wider cell (where the site was the same) by 0.01 eV (0.7%), and more held layers by 0.05 eV (3.6%), where the percentages are of those energies' mean size. The film is taken to be this form of the crystal, though it may grow in another, or be amorphous.", "method": "Plane-wave PAW DFT. rev-vdW-DF2 made the structures and vibrations, from starts that learned potentials proposed, and r²SCAN+rVV10, optB88-vdW and RPBE are single points on those structures. optB88-vdW is close kin to rev-vdW-DF2, so their agreement shows little, and RPBE has no dispersion, so it binds large fragments too weakly. A star marks what is adsorbed. Each fragment is alone in its cell on a clean face, where a film that grows is crowded and rough. Energies are electronic, with no zero-point energy unless they say so. The slab is Al66Zr18, with its lowest 48 atoms held, in a cell of 1.47 nm² by 25 Å, with a dipole correction. Its k-mesh is 2×2 shifted for structures and 3×3 shifted for energies, which are extrapolated from a Gaussian smearing of 0.2 eV. Each energy had a search for lower electronic states. rev-vdW-DF2's also tested for a magnet, and the other methods have spin only where it found one. Free molecules and solids were relaxed in rev-vdW-DF2 too, in cells and meshes of their own, and each method has one cutoff for them and the slab. Atoms count as bonded within 1.22 times the sum of their covalent radii plus 0.1 Å, and hollows of different stacking aren't told apart. Wavenumbers are with the slab held still, so by the reduced mass the stretch of a bond to one of its atoms is too low, by up to about half where that atom is much the lighter.", "search": "The learned potential PET-MAD relaxed 112 starts, which were made by docking it at random sites. It then tried 64 changes to the lowest. Another learned potential relaxed 144 more starts. DFT relaxed 4 of the proposed structures.", "known_errors": ["Against 9 binding energies of H, O and small molecules on Ru, Rh and Ir, derived from measurements, the mean absolute error was 0.33 eV (29% of the mean size) in rev-vdW-DF2, 0.49 (43%) in r²SCAN+rVV10, 0.33 (29%) in optB88-vdW and 0.29 (25%) in RPBE. In rev-vdW-DF2, all of them were too strong. RPBE's error is mostly that of NH₃ and two alkanes, which it binds too weakly or not at all. In rev-vdW-DF2, 7 differences between them of over 0.2 eV (0.61 on average) were 25% off, and 100% had the right sign. So rev-vdW-DF2 missed our pass mark (0.2 eV and 25%, with differences under 50% off and 85% right in sign). Trends between faces are barely tested. No measured case had a halogen, a precursor or a large ligand, or was on Mo or a compound.", "In all 26 whole reactions that were checked against tabulated enthalpies (of metal halides, carbonyls and RuO₄), all four methods put the way from the gaseous precursor to the film too far uphill, by a mean 1.6 to 1.9 eV a molecule (47% to 57% of the mean size). Their spread doesn't show this error, and how it's shared among the steps is unknown.", "A random 75 early fragments were searched again, about three times as hard and from another seed. In rev-vdW-DF2 that found a state over 0.1 eV lower (3% of a mean formation energy) in 6 of them, by at most 0.8 eV. The larger ones among them had had about 50 to 65 starts on PET-MAD, where later ones have 112."], "first_starts_that_became_something_else_on_PET-MAD": {"AlBr* + Br*": 15, "Al* + 2 Br*": 1}, "formation_energy_eV": {"reaction": "Al(solid) + 2 HBr(g) → AlBr2* + H2(g)", "rev-vdW-DF2": -3.56, "r²SCAN+rVV10": -3.67, "optB88-vdW": -3.71, "RPBE": -2.95, "range": "0.76 eV, 22% of their mean size (0.15 eV without RPBE)", "signs": "agree"}, "in_rev-vdW-DF2": {"bonded": "Al to 4 Al and 1 Zr; Br to 1 Al (×2)", "bonds_to_the_slab_Å": {"Al1–Zr(s)": [2.7], "Al1–Al(s)": [2.93, 2.93, 2.95, 2.97], "Br2–Al(s)": [2.8], "Br3–Al(s)": [2.82]}, "own_bonds_Å": {"Al1–Br2": 2.41, "Al1–Br3": 2.39}, "bader_charge_e": -0.72, "bader_charges_e": {"Al1": 0.86, "Br2": -0.79, "Br3": -0.79}, "work_function_eV": {"clean": 4.21, "with_it": 4.42}, "d_band_centre_of_the_bonded_atoms_when_clean_eV": 1.24, "largest_move_of_a_slab_atom_Å": 0.11, "wavenumbers_cm-1": "34 35 38 76 81 127 130 330 346", "structure_Å": "Al1 0.00 0.00 1.20; Br2 1.89 0.02 2.69; Br3 -1.99 0.16 2.53; Zr(s) 0.13 -0.10 -1.49; Al(s) 2.63 -0.57 0.06; Al(s) 0.62 -2.61 0.02; Al(s) -2.54 0.43 -0.23; Al(s) -0.45 2.52 -0.31"}, "run_times": ["a search for a fragment's poses with the learned potential PET-MAD (87 atoms): 397 s on 16 vCPUs (AMD EPYC).", "relaxations with a learned potential, and not DFT (87 atoms): 17 s on one shared H100.", "rev-vdW-DF2 relaxation of a slab, 5 runs (84 to 87 atoms): 34 to 128 s each on 16 vCPUs (AMD EPYC, Intel Xeon).", "rev-vdW-DF2 single point on a slab, with a search for lower electronic states, 3 runs (84 to 87 atoms): 63 to 272 s each on 16 vCPUs (AMD EPYC, Intel Xeon).", "r²SCAN+rVV10 single point on a slab, with a search for lower electronic states, 2 runs (84 to 87 atoms): 99 to 313 s each on 16 vCPUs (AMD EPYC, Intel Xeon).", "optB88-vdW single point on a slab, with a search for lower electronic states, 2 runs (84 to 87 atoms): 56 s each on 16 vCPUs (AMD EPYC, Intel Xeon).", "RPBE single point on a slab, with a search for lower electronic states, 2 runs (84 to 87 atoms): 28 to 31 s each on 16 vCPUs (AMD EPYC).", "rev-vdW-DF2 force constants of an adsorbate by finite differences in the DFT code (87 atoms): 381 s on 16 vCPUs (Intel Xeon)."]}